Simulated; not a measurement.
{"formula": "Cs2AlU3O12", "space_group": "R-3m", "property": "relaxed structure and formation energy", "method": {"name": "r²SCAN", "program": "dft", "known_error": "On compounds of Pa to Cm in our tests, with or without rVV10, it missed over 50 measured formation enthalpies by 0.07 to 0.08 eV per atom and 147 volumes by 2.2% on average. Its competing phases and elements may have used any of our builds. Put on one zero, their energies agreed within 0.13 meV per atom in nine of ten, but about one magnetic run in fifty ended in another state."}, "notes": ["A learned potential took the relaxation's first steps, and DFT finished it. No distortion of lower symmetry was looked for, except any that an order of spins or orbitals brings, so the crystal may be unstable against one.", "The values with spin–orbit coupling rest on a further run, with no atom moved. All the others leave it out. With Pa to Cm we haven't tested the coupling's effect on the formation energy against measurement, and it can differ much between functionals and between programs.", "The hull is built from a list of measured and predicted phases of these elements, in the same method. Most of those were relaxed by a learned potential and then loosely by DFT, which in a few left the potential's cell as it was.", "In our tests the cohesive energies of Th to Cm missed by up to 1 eV per atom.", "The states at the Fermi level are averaged over about 0.1 eV.", "A label such as O1 counts that element's sites, in the structure's order.", "The formation energy is relative to bcc Cs, fcc Al, α-U and O₂ molecules.", "Our list of phases has no other structure of this formula, so none was compared.", "Uranium has no stable isotope, so this crystal is radioactive."], "caution": "Some of these results are doubtful; see the notes after them.", "values": {"formation_energy_eV_per_atom": -2.992, "energy_above_hull_meV_per_atom": 55, "cohesive_energy_eV_per_atom": 6.07, "band_gap_eV": 0.0, "states_at_fermi_level_per_eV_per_atom": 0.43, "unenhanced_sommerfeld_coefficient_mJ_per_K2_per_mol_of_atoms": 1.01, "density_g_per_cm3": 6.38, "volume_Å3_per_atom": 17.33, "magnetic_order": "none", "formation_energy_with_spin_orbit_eV_per_atom": -3.05, "band_gap_with_spin_orbit_eV": 0.0, "states_at_fermi_level_with_spin_orbit_per_eV_per_atom": 0.37, "dimensions_of_bonding": 3, "is_polar": false, "nearest_neighbours_Å": {"Al–O": 1.9, "U–O": 1.95, "Cs–O": 3.29}, "neighbours": {"Cs": "9 O (3 at 3.29, 3 at 3.47 and 3 at 3.50 Å) [3 more O at 3.92 Å]", "Al": "6 O at 1.90 Å [AlO₆ octahedron]", "U": "6 O (2 at 1.95 and 4 at 2.13 Å) [UO₆ octahedron]", "O1": "1 Al at 1.90 Å, 1 U at 1.95 Å and 1 Cs at 3.47 Å", "O2": "2 U at 2.13 Å (136° apart) and 2 Cs at 3.29 and 3.50 Å"}, "shortest_distances_of_other_pairs_Å": {"Al–U": 3.67, "U–U": 3.96}, "lowest_mixture_of_other_formulas": [{"formula": "Cs4U5O17", "space_group": "Pbcn", "share_of_atoms": 0.722, "formation_energy_eV_per_atom": -3.082}, {"formula": "Al2O3", "space_group": "R-3c", "share_of_atoms": 0.139, "formation_energy_eV_per_atom": -3.308, "structure_is_from": "the Materials Project"}, {"formula": "UO3", "space_group": "I4/mmm", "share_of_atoms": 0.111, "formation_energy_eV_per_atom": -3.24, "structure_is_from": "our own calculations"}, {"formula": "O2", "space_group": "C2/m", "share_of_atoms": 0.028, "formation_energy_eV_per_atom": -0.028, "structure_is_from": "the Materials Project"}], "energy_above_that_mixture_meV_per_atom": 55}, "structure": {"cell": {"a": 7.915, "c": 17.249}, "sites": [["Cs", "6c", 0, 0, 0.373], ["Al", "3a", 0, 0, 0], ["U", "9d", 0.5, 0, 0.5], ["O", "18h", 0.1148, 0.8852, 0.9384], ["O", "18h", 0.1268, 0.8732, 0.1967]], "relaxed_in": "r²SCAN", "before_relaxation": {"source": "a calculated one from the Alexandria database", "space_group": "R-3m", "cell": {"a": 7.951, "c": 17.524}, "sites": [["Cs", "6c", 0, 0, 0.3734], ["Al", "3a", 0, 0, 0], ["U", "9d", 0.5, 0, 0.5], ["O", "18h", 0.1153, 0.8847, 0.9383], ["O", "18h", 0.1274, 0.8726, 0.1957]]}}, "notes_on_the_results": {"notes": ["Through its 6 O, Al shares corners with 6 U. Through its 6 O, U shares corners with 2 Al and 4 U (U–O–U 136°). That count leaves out Cs.", "No moments survive from a start with parallel spins.", "Its Fermi level lies about 0.2 eV below a gap of about 2.0 eV, with 1 hole between them for every 18 atoms.", "By the formula's charges, its anions' p bands have holes, which r²SCAN tends to spread too far. A real crystal would probably trap those, on single anions or between two, and so have a gap."]}, "run_times": {"relaxation_and_ground_state": ["The learned potential PET-OMat, first guess at the structure, which DFT may not use (18 atoms): 9 s on 4 vCPUs (AMD EPYC).", "r²SCAN single point, 2 runs (18 atoms): 17 s (108 k-points, light settings) and 23 s (3×3×3 k-mesh, spin-polarised) on 4 vCPUs (Intel Xeon).", "r²SCAN single point, 2 runs (18 atoms): 5 s (7×7×7 k-mesh) and 11 s (108 k-points, spin-polarised, light settings) on 16 vCPUs.", "r²SCAN relaxation (18 atoms, 5×5×5 k-mesh, 6 steps): 49 s on 16 vCPUs (Intel Xeon).", "r²SCAN single point with band energies (18 atoms, 175 k-points, bands at 101 k-points): 21 s on 16 vCPUs (Intel Xeon).", "r²SCAN single point with density of states (18 atoms, 4×4×4 k-mesh, 8×8×8 k-mesh for the density of states): 6 s on 16 vCPUs (AMD EPYC).", "r²SCAN+SOC single point with density of states (18 atoms, 4×4×4 k-mesh, 8×8×8 k-mesh for the density of states): 14 s on 16 vCPUs (AMD EPYC).", "Together these used 32 vCPU-minutes."]}}